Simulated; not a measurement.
{"formula": "KBePO4", "space_group": "Pna2_1", "property": "point defect", "of": {"defect": "Ga on Be's site"}, "method": {"name": "HSE06 supercell at one k-point, with the atoms held where r²SCAN left them after a search in PBEsol, and corrected for its size", "program": "VASP 6.6.1, with our DFT code for the band gap and the permittivities, and pydefect 0.10.1 for the correction"}, "notes": ["Charges from +1 to −1 were calculated, in a supercell of 56 atoms whose images lie 9.7 Å apart. There, at one mean-value k-point, away from Γ, VASP relaxed twelve defect structures with PBEsol, and then, with r²SCAN, the best at each charge that the defect held. A relaxation stops, often at its first step in the second functional, once it is predicted to gain under 4 meV more in the first or 8 meV in the second, and that gain is counted. One that runs out of steps may have up to 50 meV left. The size correction (after Kumagai and Oba) uses a static permittivity of 6.0 to 7.0 by axis.", "Only the nearest neighbours are listed, so longer bonds may be left out.", "The remaining notes are on the crystal's structure and ground state.", "The gap in r²SCAN is typically 20 to 30% too narrow, by our tests."], "caution": "Some of these results are doubtful; see the notes after them.", "structure": {"cell": {"a": 8.342, "b": 8.503, "c": 4.93}, "sites": [["K", "4a", 0.0019, 0.2133, 0], ["Be", "4a", 0.1836, 0.4113, 0.5112], ["P", "4a", 0.191, 0.5813, 0.0126], ["O", "4a", 0.009, 0.5914, 0.0126], ["O", "4a", 0.241, 0.2388, 0.6096], ["O", "4a", 0.2474, 0.043, 0.2255], ["O", "4a", 0.2486, 0.4513, 0.2085]], "relaxed_in": "r²SCAN", "starting_structure": "a measured one from the Crystallography Open Database"}, "values": {"host_band_gap_eV": 7.21, "stable_charges": [1, -1], "transition_levels": [{"charges": "+1/-1", "above_valence_band_eV": 4.83, "below_conduction_band_eV": 2.38}]}, "ground_state": {"method": "r²SCAN", "program": "our DFT code", "energy_above_hull_meV_per_atom": 0, "magnetic_order": "none"}, "notes_on_the_results": {"notes": ["VASP then ran HSE06 on three of the defect's structures and on the perfect cell, with the atoms held. Those are the states that were stable in r²SCAN or might become so, and the hybrid hasn't tested any other charge. The valence-band top is the perfect cell's highest level, moved by r²SCAN's step from its k-point to the true top, and the gap of 7.2 eV is HSE06's by our DFT code.", "As the Fermi level rises through the gap, the defect's charge goes from +1 to −1. (+1/−1) lies 4.83 eV above the valence-band top and 2.38 eV below the conduction-band bottom. It takes more than one electron at once (negative U), and there the charge 0 lies 0.32 eV higher.", "Counting from the valence-band top, the study from r²SCAN's energies, in the same gap, has (+1/−1) at 4.72 eV.", "At a charge of +1, it has 4 O at 1.82 Å, where Be had 4 O at 1.61 to 1.64 Å. At a charge of −1, it has 3 O at 2.02 to 2.08 Å, where Be had 4 O at 1.61 to 1.64 Å (of which 1 O is now 3.30 Å away), and lies 1.4 Å off the site.", "At a charge of −1 at least one starting structure didn't settle, or rearranged the whole cell, and is left out.", "HSE06 often makes so wide a gap too narrow, by a few tenths of an eV or, in the widest, by over 2 eV, so levels may lie further from one edge or both than is given, and one just inside the true gap may be missed."], "on_the_method": {"known_error": "Twenty donors' levels were 0.13 eV from measured ones on average, but the eight deeper than 0.1 eV were 0.3 off and the worst 1.2."}}, "run_times": {"this_property": ["Our DFT code, r²SCAN single point (28 atoms, 24 k-points): 12 s on 4 vCPUs (AMD EPYC).", "Our DFT code, HSE06 single point (28 atoms, 16 k-points): 62 s on 16 vCPUs (AMD EPYC).", "Our DFT code, r²SCAN single point with band energies (28 atoms, 54 k-points, bands at 4 k-points): 21 s on 4 vCPUs (AMD EPYC).", "Our DFT code, r²SCAN DFPT Γ-point phonons, permittivity and Born charges with their ground state (28 atoms, 24 k-points, further k-points of its own for the field's response): 67 s on 16 vCPUs (AMD EPYC).", "pydefect, finite-size charge corrections, 13 runs: 2 to 3 s each on 4 vCPUs, summing to 28 s.", "Its runs, timed or not, include those on the perfect crystal, and the semilocal search for the defect's structures."]}}